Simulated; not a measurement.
{"formula": "LiBeP", "space_group": "P4/nmm", "property": "point defect", "of": {"defect": "S on P's site"}, "method": {"name": "HSE06 supercell at one k-point, with the atoms held where r²SCAN left them after a search in PBEsol, and corrected for its size", "program": "VASP 6.6.1, with our DFT code for the band gap and the permittivities, and pydefect 0.10.1 for the correction"}, "notes": ["Charges from +1 to −1 were calculated, in a supercell of 60 atoms whose images lie 10.1 Å apart. There, at one mean-value k-point, away from Γ, VASP relaxed eleven defect structures with PBEsol, and then, with r²SCAN, the best at each charge that the defect held. A relaxation stops, often at its first step in the second functional, once it is predicted to gain under 4 meV more in the first or 8 meV in the second, and that gain is counted. One that runs out of steps may have up to 50 meV left. The size correction (after Kumagai and Oba) uses a static permittivity of 10.9 to 16.4 by axis.", "Only the nearest neighbours are listed, so longer bonds may be left out.", "A shallow level's depth isn't the hybrid's own, since the model takes its mass and permittivity from the study in r²SCAN.", "The remaining notes are on the crystal's structure and ground state.", "The gap in r²SCAN is typically 20 to 30% too narrow, by our tests."], "caution": "Some of these results are doubtful; see the notes after them.", "structure": {"origin_choice": 2, "cell": {"a": 3.608, "c": 6.003}, "sites": [["Li", "2c", 0.25, 0.25, 0.3535], ["Be", "2a", 0.75, 0.25, 0], ["P", "2c", 0.25, 0.25, 0.783]], "relaxed_in": "r²SCAN", "starting_structure": "a measured one from the Crystallography Open Database"}, "values": {"host_band_gap_eV": 1.77, "stable_charges": [1, 0], "transition_levels": [{"charges": "+1/0", "above_valence_band_eV": 1.75, "below_conduction_band_eV": 0.02, "kind": "shallow donor"}]}, "ground_state": {"method": "r²SCAN", "program": "our DFT code", "energy_above_hull_meV_per_atom": 0, "magnetic_order": "none"}, "notes_on_the_results": {"notes": ["VASP then ran HSE06 on two of the defect's structures and on the perfect cell, with the atoms held. Those are the states that were stable in r²SCAN or might become so, and the hybrid hasn't tested any other charge. The valence-band top is the perfect cell's highest level, moved by r²SCAN's step from its k-point to the true top, and the gap of 1.8 eV is HSE06's by our DFT code.", "As the Fermi level rises through the gap, the defect's charge goes from +1 to 0. (+1/0) is shallow: no deeper state of its electron was found, and a hydrogen-like model with a calculated band mass of 0.33 free-electron masses binds it by roughly 0.022 eV. No negative state was found to be stable in the gap.", "Counting from the valence-band top, the study from r²SCAN's energies, in the same gap, has (+1/0) shallow, about 0.022 eV from the conduction-band bottom by a hydrogen-like model.", "At a charge of +1, it has 4 Be at 2.25 Å and 5 Li at 2.66 to 2.81 Å, where P had 4 Be at 2.23 Å and 5 Li at 2.58 to 2.68 Å.", "In HSE06 some of the charge is in a band at a charge of 0, so that state is left out.", "These further numbers aren't settled. A state at a charge of 0 isn't counted, since some of the charge is in a band. If it is counted, then by HSE06's own states, at +1 and 0, (+1/0) lies 0.22 eV inside the conduction band. The energy of so spread an electron depends on the cell. At its one k-point, the perfect crystal's lowest empty level lies 0.64 eV above the conduction-band bottom, and the electron gains up to 0.17 eV by exchange with itself."], "on_the_method": {"known_error": "Twenty donors' levels were 0.13 eV from measured ones on average, but the eight deeper than 0.1 eV were 0.3 off and the worst 1.2."}}, "run_times": {"this_property": ["Our DFT code, r²SCAN single point (6 atoms, 128 k-points): 7 s on 4 vCPUs (Intel Xeon Platinum 8259CL).", "Our DFT code, HSE06 single point with band energies (6 atoms, 128 k-points, bands at 3 k-points): 17 s on 16 vCPUs (AMD EPYC).", "Our DFT code, r²SCAN single point with band energies (6 atoms, 216 k-points, bands at 4 k-points): 5 s on 4 vCPUs (AMD EPYC).", "Our DFT code, r²SCAN DFPT Γ-point phonons, permittivity and Born charges with their ground state (6 atoms, 192 k-points, 600-point k-mesh for the density and further k-points of its own for the field's response): 35 s on 4 vCPUs (AMD EPYC).", "pydefect, finite-size charge corrections, 11 runs: 2 to 3 s each on 4 vCPUs, summing to 24 s.", "Its runs, timed or not, include those on the perfect crystal, and the semilocal search for the defect's structures."]}}